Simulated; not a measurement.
{"formula": "BaPd4SbAs2", "space_group": "P4/mmm", "property": "optical response and colour of a metal", "method": {"name": "r²SCAN", "program": "dft", "known_error": "In our tests on 21 metals, its reflectance near 633 nm missed the measured one by 4 percentage points in the median, but by 19 to 28 in copper, TiN and AuAl₂, and in an earlier test by 38 in VN."}, "notes": ["The spectrum is that of independent particles, without local fields or spin–orbit coupling. The free electrons' damping isn't calculated, but taken as 0.1 eV. The transitions between bands are smeared by 0.1 eV, and their lifetimes, which would smooth peaks and dips, are left out.", "A reflectance is a flat surface's at normal incidence, and the colour is that of its mirror reflection in daylight. They and ε are means over polarisations. The film is free-standing and has that mean ε, and the sunlight is AM1.5G. The sphere is far smaller than the wavelength, and a value for a range is a mean over photon energy.", "The lowest plasmon is taken as the first energy at which ε₁ rises through zero with an ε₂ under 2, or under 5 if that zero is sharp. The strongest peak of energy loss can lie far higher. Over 8 eV ε₁ often grazes zero, so the plasmon can be many eV wide, and another zero could have counted. Its energy hasn't been tested against measurement."], "structure": {"cell": {"a": 4.471, "c": 8.217}, "sites": [["Ba", "1a", 0, 0, 0], ["Pd", "4i", 0, 0.5, 0.3184], ["Sb", "1b", 0, 0, 0.5], ["As", "2h", 0.5, 0.5, 0.1648]], "relaxed_in": "r²SCAN", "starting_structure": "a calculated one from the Alexandria database"}, "values": {"unscreened_plasma_energy_of_free_electrons_eV": 4.54, "least_unscreened_plasma_energy_over_polarisations_eV": 3.87, "polarisation_of_plasmon_and_onset": "across c", "lowest_plasmon_eV": 13.25, "interband_onset_eV": null, "reflectance_percent": {"450 nm": 34, "550 nm": 47, "633 nm": 62, "650 nm": 63}, "permittivity_at_633_nm": {"ε1": -7.4, "ε2": 11}, "interband_ε2": {"0.5 eV": 48, "0.75 eV": 30, "1 eV": 29, "1.25 eV": 17, "1.5 eV": 15, "2 eV": 9.4, "3 eV": 7.4, "5 eV": 6.5}, "plasmonic_quality_−ε1/ε2_at_633_nm": 0.71, "colour_CIELAB": {"L*": 75, "a*": 6, "b*": 16, "C*": 17}, "sunlight_absorbed_by_an_opaque_piece_percent": 43, "daylight_through_a_10_nm_film_percent": 45, "width_of_hyperbolic_range_eV": 0.0, "absorption_of_a_small_sphere_in_water_um2_per_um3": {"400 to 700 nm": 27, "700 to 1350 nm": 7.3}, "mean_interband_ε2_from_800_to_2500_nm": 26}, "ground_state": {"method": "r²SCAN", "program": "dft", "energy_above_hull_meV_per_atom": 56, "magnetic_order": "none"}, "notes_on_the_results": {"notes": ["The free electrons' plasma energy is 4.54 eV (4.8 across c and 3.9 along c). The plasmon is given for light polarised across c, where the crystal conducts best. That polarisation's ε₁ first rises through zero at 2.49 eV, but with an ε₂ of 5.9 that is too damped to count as a plasmon. The lowest zero that is sharp, or has little loss, is the plasmon at 13.25 eV.", "For light polarised across c, the ε₂ of the transitions between bands is already over 1 at 0.3 eV, the lowest energy that is looked at, so no onset is given. A clear window, in which it stays under 1 just above the plasmon, is looked for only where the plasmon lies under 5 eV.", "At 633 nm, depending on the polarisation, it reflects 60% across c and 64% along c, a contrast of 4 points.", "The absorption of a small sphere of it in water has no strong, clear peak between 0.5 and 5 eV, but rises to 58 μm² per μm³ by 5 eV. The sphere's plasmon needs ε₁ near −3.5 and a small ε₂.", "From 2.49 eV to 3.52 eV, ε₁ is negative for one polarisation and positive for another, and that is the widest of several such stretches. But to count as hyperbolic it has to be larger in size than ε₂ in both, and no such range is 0.05 eV wide. Within that stretch it comes nearest at 2.65 eV, where ε is 1.8 + 5.9i across c and −2.4 + 7.9i along c."]}, "run_times": {"this_property": ["r²SCAN single point with independent-particle optics (8 atoms, 384 k-points, 192-point k-mesh for the optics, 139 bands, k·p interpolation between the k-points): 80 s on 4 vCPUs (AMD EPYC)."]}}